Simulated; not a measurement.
{"formula": "La2Zr2O5Se2", "space_group": "I4/mmm", "property": "band gap", "method": {"name": "HSE06, without phonons or spin–orbit coupling, but for the values that name the coupling", "program": "dft", "known_error": "In our tests on 150 semiconductors to which it gave 1 to 4 eV, HSE06 missed the measured gap by 0.3 eV on average, and was up to about 1 eV too narrow in ionic ones."}, "notes": ["The change that spin–orbit coupling makes to the gap is from HSE06 made self-consistent with it.", "In our tests on 16 gaps under 4 eV, HSE06 with the coupling was 0.2 eV narrower than measured on average, and it can be 1 eV narrower in an ionic crystal.", "Coordinates of k are in the reciprocal axes of the conventional cell."], "structure": {"cell": {"a": 4.078, "c": 24.887}, "sites": [["La", "4e", 0, 0, 0.3352], ["Zr", "4e", 0, 0, 0.0783], ["O", "2a", 0, 0, 0], ["O", "8g", 0, 0.5, 0.0995], ["Se", "4e", 0, 0, 0.2041]], "relaxed_in": "r²SCAN", "starting_structure": "a calculated one from the Alexandria database"}, "values": {"band_gap_eV": 2.76, "gap_type": "direct", "valence_top_at": "zone-boundary point k = (0, 0, 1)", "conduction_bottom_at": "zone-boundary point k = (0, 0, 1)", "least_direct_gap_eV": 2.76, "band_gap_with_spin_orbit_eV": 2.59, "least_direct_gap_with_spin_orbit_eV": 2.59}, "ground_state": {"method": "r²SCAN", "program": "dft", "energy_above_hull_meV_per_atom": 15, "band_gap_eV": 2.25, "magnetic_order": "none"}, "run_times": {"this_property": ["HSE06 single point with band energies (11 atoms, 49 k-points, bands at 1 k-point): 11 s on 16 vCPUs (AMD EPYC).", "r²SCAN+SOC single point with band energies (11 atoms, 25 k-points, with a search for the band edges over many further k-points): 8 s on 16 vCPUs (AMD EPYC).", "HSE06+SOC single point with band energies (11 atoms, 49 k-points, bands at 1 k-point): 2.1 min on 16 vCPUs (AMD EPYC).", "Together these used 38 vCPU-minutes."]}}